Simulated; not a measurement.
{"formula": "LaRhAuSn2", "space_group": "P4/nmm", "property": "plasma frequency and Fermi velocity", "method": {"name": "r²SCAN", "program": "The DFT code and BoltzTraP2 26.3.1", "known_error": "In our tests on 28 metals, its plasma frequencies missed the measured ones by 13% in the median and were mostly too high, most of all in the magnets Fe and FeSn, at 1.7 and 2.6 times the measured."}, "notes": ["BoltzTraP2 interpolated the bands from 594 irreducible k-points. The sums over the Fermi surface are at 300 K, without spin–orbit coupling. The plasma frequency is Drude's, unscreened. All electrons are taken to have one mean free path λ, which isn't calculated. Correlations that make electrons heavier are left out."], "structure": {"origin_choice": 2, "cell": {"a": 4.643, "c": 10.687}, "sites": [["La", "2c", 0.25, 0.25, 0.2497], ["Rh", "2c", 0.25, 0.25, 0.6176], ["Au", "2a", 0.75, 0.25, 0], ["Sn", "2b", 0.75, 0.25, 0.5], ["Sn", "2c", 0.25, 0.25, 0.8561]], "relaxed_in": "r²SCAN", "starting_structure": "a calculated one from the Open Quantum Materials Database"}, "values": {"plasma_frequency_eV": 4.58, "rms_fermi_velocity_1e5_m_per_s": 6.3, "resistivity_times_mean_free_path_1e-16_ohm_m2": 15.4, "lowest_plasma_frequency_eV": 3.4, "highest_plasma_frequency_eV": 5.07, "resistivity_times_mean_free_path_along_best_axis_1e-16_ohm_m2": 12.8, "resistivity_times_mean_free_path_along_worst_axis_1e-16_ohm_m2": 25.7}, "ground_state": {"method": "r²SCAN", "program": "dft", "energy_above_hull_meV_per_atom": 0, "magnetic_order": "none"}, "notes_on_the_results": {"notes": ["The plasma frequency is 5.07 eV in the ab plane and 3.40 along c, with a root mean square of 4.58. On their own k-mesh, these sums have 0.47 states per eV and atom at the Fermi level.", "The resistivity times λ is 12.8 × 10⁻¹⁶ Ω m² in the ab plane and 25.7 along c, with a harmonic mean of 15.4."]}, "run_times": {"this_property": ["r²SCAN single point with band energies (10 atoms, 196 k-points, bands at 40 k-points): 19 s on 4 vCPUs (AMD EPYC).", "r²SCAN single point with band energies, 6 runs (10 atoms, 196 k-points): from 11 s (bands at 98 k-points) to 27 s (bands at 320 k-points) on 16 vCPUs (AMD EPYC), summing to 2.0 min.", "BoltzTraP2, band interpolation and Boltzmann transport, 4 runs (10 atoms, 7 bands): from 4 s (40 irreducible k-points) to 6 s (594 irreducible k-points) on 4 vCPUs (AMD EPYC), summing to 19 s.", "Together these used 35 vCPU-minutes."]}}